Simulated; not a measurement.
{"formula": "ScPdAl3", "space_group": "Pnma", "property": "optical response and colour of a metal", "method": {"name": "r²SCAN", "program": "dft", "known_error": "In our tests on 21 metals, its reflectance near 633 nm missed the measured one by 4 percentage points in the median, but by 19 to 28 in copper, TiN and AuAl₂, and in an earlier test by 38 in VN."}, "notes": ["The spectrum is that of independent particles, without local fields or spin–orbit coupling. The free electrons' damping isn't calculated, but taken as 0.1 eV. The transitions between bands are smeared by 0.1 eV, and their lifetimes, which would smooth peaks and dips, are left out.", "A reflectance is a flat surface's at normal incidence, and the colour is that of its mirror reflection in daylight. They and ε are means over polarisations. The film is free-standing and has that mean ε, and the sunlight is AM1.5G. The sphere is far smaller than the wavelength, and a value for a range is a mean over photon energy.", "The lowest plasmon is taken as the first energy at which ε₁ rises through zero with an ε₂ under 2, or under 5 if that zero is sharp. The strongest peak of energy loss can lie far higher. Over 8 eV ε₁ often grazes zero, so the plasmon can be many eV wide, and another zero could have counted. Its energy hasn't been tested against measurement."], "values": {"unscreened_plasma_energy_of_free_electrons_eV": 3.74, "least_unscreened_plasma_energy_over_polarisations_eV": 2.37, "polarisation_of_plasmon_and_onset": "along b", "lowest_plasmon_eV": 15.44, "interband_onset_eV": null, "reflectance_percent": {"450 nm": 54, "550 nm": 51, "633 nm": 54, "650 nm": 55}, "permittivity_at_633_nm": {"ε1": -1.0, "ε2": 19}, "interband_ε2": {"0.5 eV": 84, "0.75 eV": 47, "1 eV": 32, "1.25 eV": 24, "1.5 eV": 25, "2 eV": 19, "3 eV": 14, "5 eV": 8.5}, "plasmonic_quality_−ε1/ε2_at_633_nm": 0.05, "colour_CIELAB": {"L*": 77, "a*": 2, "b*": -2, "C*": 3}, "sunlight_absorbed_by_an_opaque_piece_percent": 41, "daylight_through_a_10_nm_film_percent": 24, "width_of_hyperbolic_range_eV": 0.0, "absorption_of_a_small_sphere_in_water_um2_per_um3": {"400 to 700 nm": 15, "700 to 1350 nm": 5.7}, "mean_interband_ε2_from_800_to_2500_nm": 38}, "structure": {"cell": {"a": 8.188, "b": 4.031, "c": 10.657}, "sites": [["Sc", "4c", 0.1843, 0.25, 0.0084], ["Pd", "4c", 0.1129, 0.25, 0.36], ["Al", "4c", 0.0648, 0.25, 0.5903], ["Al", "4c", 0.3575, 0.25, 0.7108], ["Al", "4c", 0.3985, 0.25, 0.2995]], "relaxed_in": "r²SCAN", "starting_structure": "a calculated one from the Alexandria database"}, "ground_state": {"method": "r²SCAN", "program": "dft", "energy_above_hull_meV_per_atom": 86, "magnetic_order": "none"}, "notes_on_the_results": {"notes": ["The free electrons' plasma energy is 3.74 eV (3.1 along a, 5.2 along b and 2.4 along c). The plasmon is given for light polarised along b, where the crystal conducts best. That polarisation's ε₁ first rises through zero at 2.09 eV, but with an ε₂ of 16 that is too damped to count as a plasmon. The lowest zero that is sharp, or has little loss, is the plasmon at 15.44 eV.", "For light polarised along b, the ε₂ of the transitions between bands is already over 1 at 0.3 eV, the lowest energy that is looked at, so no onset is given. A clear window, in which it stays under 1 just above the plasmon, is looked for only where the plasmon lies under 5 eV.", "At 633 nm, depending on the polarisation, it reflects 56% along a, 52% along b and 55% along c, a contrast of 4 points.", "The absorption of a small sphere of it in water has no strong, clear peak between 0.5 and 5 eV, but rises to 61 μm² per μm³ by 5 eV. The sphere's plasmon needs ε₁ near −3.5 and a small ε₂.", "From 2.09 eV to 2.75 eV, ε₁ is negative for one polarisation and positive for another, and that is the widest of several such stretches. But to count as hyperbolic it has to be larger in size than ε₂ in both, and no such range is 0.05 eV wide. Within that stretch it comes nearest at 2.53 eV, where ε is −3.3 + 20i along a, 2.5 + 16i along b and 1.3 + 18i along c."]}, "run_times": {"this_property": ["r²SCAN single point with independent-particle optics (20 atoms, 168 k-points, 84-point k-mesh for the optics, 224 bands, k·p interpolation between the k-points): 47 s on 16 vCPUs (AMD EPYC)."]}}